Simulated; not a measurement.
{"formula": "Fe4Zn", "space_group": "Fmmm", "property": "Bader charges", "method": {"name": "r²SCAN, with Bader's analysis of the density", "program": "our DFT code", "known_error": "In our tests on over 100 crystals, our DFT code's and VASP's mean charges of an element differed by 0.01 e in the median, and by about 0.3 e at most, in perchlorates, where our DFT code's match a calculation with all the electrons."}, "notes": ["A Bader charge is not an oxidation state: in a salt it's usually smaller, and in an alloy it also counts how the atoms share the space.", "Our own script averages the atoms' charges, and gives any maximum of the density on a bond between two like atoms of a non-metal or metalloid to those atoms.", "Electrons between the atoms, as in an electride, count as an atom's unless the density has a maximum there.", "The remaining notes are on the crystal's structure and ground state.", "r²SCAN puts the magnetic metals Cr, Fe and Co too low in energy beside many of their compounds, so one that has been made can seem unstable, most of all where that element is among its competing phases.", "r²SCAN can give a metal moments that are too large, or that the real one lacks, and can choose the wrong order."], "caution": "The crystal's structure or ground state is in some doubt; see the notes after the results.", "structure": {"cell": {"a": 2.98, "b": 3.982, "c": 20.367}, "sites": [["Fe", "8i", 0, 0, 0.2007], ["Fe", "8i", 0, 0, 0.397], ["Zn", "4a", 0, 0, 0]], "relaxed_in": "r²SCAN", "starting_structure": "a calculated one, made by putting other elements into a structure from the Materials Project or the Crystallography Open Database and relaxing it with the learned potential PET-OMat"}, "values": {"mean_charges_e": {"Fe": 0.03, "Zn": -0.11}, "mean_basin_volumes_Å3": {"Fe": 11.9, "Zn": 12.7}}, "ground_state": {"method": "r²SCAN", "program": "our DFT code", "energy_above_hull_meV_per_atom": 9, "magnetic_order": "ferromagnetic", "kind_of_order_is_decided_in_this_method": false}, "notes_on_the_results": {"notes": ["The remaining notes are on the crystal's structure and ground state.", "The magnetic order is undecided, since the lowest states are too close to rank with confidence."]}, "run_times": {"this_property": ["Our DFT code, r²SCAN single point with Bader charges (5 atoms, 1,600 k-points, spin-polarised): 86 s on 4 vCPUs (AMD EPYC)."]}}